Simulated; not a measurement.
{"formula": "C16H6CoN10", "space_group": "P2_1/c", "property": "orbital make-up of the electronic states", "method": {"name": "r²SCAN+rVV10, with Löwdin's projections of the states", "program": "our DFT code", "known_error": "In our tests on 61 crystals, our DFT code and VASP agreed within 0.05 eV on a centre and 1 point on a share nine times in ten, but another choice of orbitals often changes a share by 10 to 60% of itself, and typically moves a centre by 0.1 eV, or by 0.3 for an early metal's d and 0.7 for a metal's p."}, "notes": ["Our DFT code projects the states on free atoms' orbitals, made orthogonal by Löwdin's method, and our own script averages over energy, so counts and shares are approximate.", "A shell's centre is the mean energy of the middle 80% of its filled states, over all its element's atoms, and its marks are the means around their 10% and 90% points. Its count includes its share of the bonds, so a formally empty shell has one too.", "What a shell has below the lowest energy that is counted, as in the 2s bands of N, O and F, is left out, so its count can be short.", "Energies are from the valence-band top, and states are counted down to −12 eV. A shell may have gaps between its marks, so its centre is a mean and needn't be a level. Weight in a distant band can pull a mark far out, and the centre too.", "The shares of the highest filled and the lowest empty state are means over any states that are degenerate with them. Those within 0.3 eV can differ, since a flatter band nearby can outweigh that state.", "The rest of the states lies in shells that aren't named, such as most elements' outer s, or in no orbital, as between the atoms. Most metals' empty p shells aren't projected on, so their neighbours' counts and shares take in part of that weight.", "The remaining notes are on the crystal's structure and ground state.", "Without a U, the gap in r²SCAN+rVV10 of a compound with moments on an open d shell can be several times too narrow.", "r²SCAN+rVV10 can choose the wrong magnetic order, or give one to a crystal that really has none."], "structure": {"cell": {"a": 7.39, "b": 11.33, "c": 10.795, "beta": 115.68}, "sites": [["Co", "2a", 0, 0, 0], ["C", "4e", 0.0431, 0.2356, 0.4142], ["C", "4e", 0.0889, 0.1191, 0.4008], ["C", "4e", 0.1071, 0.0311, 0.512], ["C", "4e", 0.1324, 0.0852, 0.2939], ["C", "4e", 0.1888, 0.0899, 0.6464], ["C", "4e", 0.2454, 0.5637, 1.0186], ["C", "4e", 0.347, 0.6065, 0.4289], ["C", "4e", 0.4673, 0.6656, 0.3731], ["N", "4e", 0.0077, 0.1673, 0.9307], ["N", "4e", 0.1658, 0.0552, 0.2025], ["N", "4e", 0.2553, 0.1409, 0.749], ["N", "4e", 0.2505, 0.5582, 0.4727], ["N", "4e", 0.3552, 0.637, 1.0217], ["H", "4e", 0.3772, 0.7312, 0.2973], ["H", "4e", 0.4096, 0.2102, 0.0433], ["H", "4e", 0.4711, 0.1021, 0.1744]], "relaxed_in": "r²SCAN+rVV10", "starting_structure": "a measured one from the Crystallography Open Database"}, "values": {"filled_shells": {"Co 3d": {"electrons_per_atom": 7.2, "centre_eV": -2.17, "lower_mark_eV": -6.0, "upper_mark_eV": -0.3}, "C 2p": {"electrons_per_atom": 2.4, "centre_eV": -5.84, "lower_mark_eV": -9.7, "upper_mark_eV": -2.8}, "N 2p": {"electrons_per_atom": 3.5, "centre_eV": -4.56, "lower_mark_eV": -6.5, "upper_mark_eV": -2.7}, "H 1s": {"electrons_per_atom": 0.6, "centre_eV": -6.05, "lower_mark_eV": -8.0, "upper_mark_eV": -3.4}}, "shares_within_0.3_eV_of_the_valence_band_top_percent": {"Co 3d": 60, "C 2p": 19, "N 2p": 18, "the rest": 3}, "shares_within_0.3_eV_of_the_conduction_band_bottom_percent": {"Co 3d": 84, "C 2p": 11, "N 2p": 3, "the rest": 1}, "shares_of_the_highest_filled_state_percent": {"Co 3d": 49, "N 2p": 24, "C 2p": 24, "the rest": 3}, "shares_of_the_lowest_empty_state_percent": {"Co 3d": 83, "C 2p": 11, "N 2p": 3, "the rest": 2}}, "ground_state": {"method": "r²SCAN+rVV10", "program": "our DFT code", "energy_above_hull_meV_per_atom": 440, "magnetic_order": "antiferromagnetic"}, "notes_on_the_results": {"notes": ["The remaining notes are on the crystal's structure and ground state.", "Its volume ends 12% smaller than in the measured structure from which it began. The calculation leaves out thermal and zero-point expansion."]}, "run_times": {"this_property": ["Our DFT code, r²SCAN+rVV10 single point with density of states (66 atoms, 36 k-points, 240-point k-mesh for the density of states, spin-polarised): 8.0 min on 16 vCPUs (AMD EPYC)."]}}